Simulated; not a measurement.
{"formula": "Ba2MgS2Cl2", "space_group": "I4/mmm", "property": "effective masses", "method": {"name": "r²SCAN+rVV10 without spin–orbit coupling or phonons, as the bare bands' conductivity masses, averaged over each edge's carriers at 300 K", "program": "The DFT code and BoltzTraP2 26.3.1", "known_error": "In our tests against HSE06 with spin–orbit coupling, r²SCAN's mean masses were 8% off for the electrons of 12 semiconductors and 13% off for the holes of nine, which were mostly too light."}, "notes": ["A carrier's mass is the harmonic mean over directions.", "The distance to the next band is the least at one k-point, among the states within 0.1 eV of the edge.", "Values are capped at 50 mₑ. A heavier mass is only rough, and the interpolation's noise can make it far too light.", "Coordinates of k are in the reciprocal axes of the conventional cell.", "The remaining notes are on the crystal's structure and ground state.", "The gap in r²SCAN+rVV10 is typically 20 to 30% too narrow, by our tests."], "caution": "Some of these results are doubtful; see the notes after them.", "structure": {"cell": {"a": 4.92, "c": 15.854}, "sites": [["Ba", "4e", 0, 0, 0.3755], ["Mg", "2a", 0, 0, 0], ["S", "4c", 0, 0.5, 0], ["Cl", "4e", 0, 0, 0.1781]], "relaxed_in": "r²SCAN+rVV10", "starting_structure": "a calculated one from the Alexandria database"}, "values": {"electron_mass_mₑ": 0.72, "electron_masses_by_direction_mₑ": {"in the ab plane": 0.63, "along c": 1.1}, "electron_density_of_states_mass_mₑ": 0.87, "effective_density_of_conduction_states_at_300_K_per_cm3": 2e+19, "conduction_bottom_at": "Γ", "distance_to_the_next_conduction_band_eV": 0.0, "hole_mass_mₑ": 0.93, "hole_masses_by_direction_mₑ": {"in the ab plane": 0.62, "along c": "over 50"}, "hole_density_of_states_mass_mₑ": 2.1, "effective_density_of_valence_states_at_300_K_per_cm3": 7.8e+19, "valence_top_at": "zone-boundary point k = (0.5, 0.5, 0.5)", "distance_to_the_next_valence_band_eV": 0.33}, "ground_state": {"method": "r²SCAN+rVV10", "program": "dft", "energy_above_hull_meV_per_atom": 63, "magnetic_order": "none"}, "notes_on_the_results": {"notes": ["Holes, whose edge lies at the zone-boundary point k = (0.5, 0.5, 0.5): 0.62 mₑ in the ab plane and over 2200 along c, with a harmonic mean of 0.93. Their density-of-states mass, with all bands and valleys, is 2.14 mₑ. At the edge's own wavevector, the next band lies 0.33 eV lower. Among the states within 0.1 eV of the edge, that vertical distance is no smaller.", "HSE06 puts the conduction bottom at zone-boundary point k = (0, 0, 1), so the electrons' masses may differ from these."]}, "run_times": {"this_property": ["r²SCAN+rVV10 single point with band energies, 2 runs (7 atoms, 75 k-points): 7 s (bands at 1 k-point) and 9 s (bands at 38 k-points) on 4 vCPUs (Intel Xeon).", "r²SCAN+rVV10 single point with band energies, 4 runs (7 atoms, 75 k-points): from 6 s (bands at 156 k-points) to 10 s (bands at 320 k-points) on 16 vCPUs (Intel Xeon), summing to 33 s.", "BoltzTraP2, band interpolation and Boltzmann transport (7 atoms, 4 bands, 398 irreducible k-points): 4 s on 4 vCPUs (Intel Xeon).", "Together these used 10 vCPU-minutes."]}}